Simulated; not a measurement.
{"formula": "Li5AlCl8", "space_group": "Cmmm", "property": "refractive index and optical absorption", "method": {"name": "r²SCAN by independent particles, moved to HSE06's gap, without excitons, local fields, phonons or spin–orbit coupling", "program": "dft", "known_error": "In our tests on 54 crystals with direct gaps over 1.2 eV, it missed the refractive index measured below the gap by 3% on average, while Abbe numbers were about a quarter too high, and absorption near the edge was often only half the measured."}, "notes": ["The onsets rest on HSE06's gap, which is too narrow in such halides, and leave out excitons, which lower a real edge and so take back part of that error. In our tests on five, that gap lay from 1.5 eV under the measured edge of absorption to 0.3 above it.", "The remaining notes are on the crystal's structure and ground state.", "The gap of a halide in r²SCAN is typically 25 to 35% too narrow, by our tests."], "structure": {"cell": {"a": 7.234, "b": 10.156, "c": 7.214}, "sites": [["Li", "2a", 0, 0, 0], ["Li", "8m", 0.25, 0.25, 0.2333], ["Al", "2d", 0, 0, 0.5], ["Cl", "4i", 0, 0.2486, 0], ["Cl", "4j", 0, 0.2306, 0.5], ["Cl", "8o", 0.2277, 0, 0.2715]], "relaxed_in": "r²SCAN", "starting_structure": "a calculated one, made by putting other elements into a structure from the Materials Project or the Crystallography Open Database and relaxing it with the learned potential PET-OMat"}, "values": {"refractive_index_at_long_wavelengths": 1.71, "electronic_permittivity": 2.91, "refractive_index_at_589_nm": 1.72, "refractive_index_at_589_nm_by_polarisation": {"along a": 1.72, "along b": 1.72, "along c": 1.73}, "birefringence_at_long_wavelengths": 0.007, "birefringence_at_589_nm": 0.008, "abbe_number": 53, "onset_of_direct_absorption_at_1_per_μm_eV": 6.91, "onset_above_band_gap_eV": 0.13, "onset_of_direct_absorption_at_10_per_μm_eV": 8.27, "direct_absorption_at_589_nm_per_μm": 0, "efficiency_of_an_ideal_solar_cell_0.5_μm_thick_by_direct_absorption_percent": 0.0}, "ground_state": {"method": "r²SCAN", "program": "dft", "energy_above_hull_meV_per_atom": 8, "magnetic_order": "none"}, "notes_on_the_results": {"notes": ["Every transition is moved up by 0.71 eV, which makes the least direct gap 6.83 eV, as in HSE06. The band gap in HSE06 is 6.78 eV, and without phonons nothing is absorbed between the two.", "The transition across r²SCAN's least direct gap, at Γ, is forbidden or nearly so: its Kane energy 2|p|²/m is under 0.01 eV. The first transition at that point whose mean Kane energy is 1 eV or more lies 0.08 eV higher.", "The polarisations' onsets lie close together: their spread, from where one reaches 1 per μm to where all do, is 0.03 eV.", "Up to 14 eV, the mean ε₂, smoothed by 0.1 eV, has peaks of 0.41 at 7.3 eV and 7.0 at 10.4 eV."]}, "run_times": {"this_property": ["HSE06 single point with band energies (14 atoms, 3×3×3 k-mesh, bands at 6 k-points): 19 s on 16 vCPUs (Intel Xeon).", "r²SCAN single point with independent-particle optics (14 atoms, 60 k-points, 30-point k-mesh for the optics, 93 bands, k·p interpolation between the k-points): 92 s on 4 vCPUs (Intel Xeon).", "r²SCAN single point with independent-particle optics (14 atoms, 60 k-points, 1 k-point for the optics, 35 empty bands): 17 s on 4 vCPUs (Intel Xeon).", "Together these used 12 vCPU-minutes."]}}